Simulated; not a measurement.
{"formula": "Cu4ZnS4", "space_group": "I-42m", "property": "relaxed structure and formation energy", "method": {"name": "r²SCAN", "program": "dft", "known_error": "On compounds other than oxides and halides in our tests, it missed measured formation enthalpies by 0.06 eV per atom and volumes by 1.6% on average. Its competing phases and elements may have used any of our builds. Put on one zero, their energies agreed within 0.13 meV per atom in nine of ten, but about one magnetic run in fifty ended in another state."}, "notes": ["A learned potential took the relaxation's first steps, and DFT finished it. No distortion of lower symmetry was looked for, except any that an order of spins or orbitals brings, so the crystal may be unstable against one.", "The hull is built from a list of measured and predicted phases of these elements, in the same method. Most of those were relaxed by a learned potential and then loosely by DFT, which in a few left the potential's cell as it was.", "In our tests the cohesive energies of 22 transition metals missed by 0.4 eV per atom on average, and a compound carries its elements' errors in proportion.", "The states at the Fermi level are averaged over about 0.1 eV.", "A label such as Cu1 counts that element's sites, in the structure's order.", "The formation energy is relative to fcc Cu, hcp Zn and orthorhombic S₈.", "Our list of phases has no other structure of this formula, so none was compared."], "structure": {"cell": {"a": 5.329, "c": 10.676}, "sites": [["Cu", "4c", 0, 0.5, 0], ["Cu", "4e", 0, 0, 0.2477], ["Zn", "2a", 0, 0, 0], ["S", "8i", 0.2446, 0.2446, 0.3727]], "relaxed_in": "r²SCAN", "before_relaxation": {"source": "a calculated one from the Alexandria database", "space_group": "I-42m", "cell": {"a": 5.357, "c": 10.836}, "sites": [["Cu", "4c", 0, 0.5, 0], ["Cu", "4e", 0, 0, 0.2467], ["Zn", "2a", 0, 0, 0], ["S", "8i", 0.2438, 0.2438, 0.3725]]}}, "values": {"formation_energy_eV_per_atom": -0.335, "energy_above_hull_meV_per_atom": 96, "cohesive_energy_eV_per_atom": 3.54, "band_gap_eV": 0.0, "states_at_fermi_level_per_eV_per_atom": 0.55, "unenhanced_sommerfeld_coefficient_mJ_per_K2_per_mol_of_atoms": 1.3, "density_g_per_cm3": 4.91, "volume_Å3_per_atom": 16.84, "magnetic_order": "none", "dimensions_of_bonding": 3, "is_polar": false, "nearest_neighbours_Å": {"Cu–S": 2.28, "Zn–S": 2.36}, "neighbours": {"Cu1": "4 S at 2.32 Å and 2 Zn at 2.66 Å [CuS₄ tetrahedron]", "Cu2": "4 S (2 at 2.28 and 2 at 2.31 Å) and 1 Zn at 2.64 Å [CuS₄ tetrahedron]", "Zn": "4 S at 2.36 Å and 6 Cu (2 at 2.64 and 4 at 2.66 Å) [ZnS₄ tetrahedron]", "S": "4 Cu (1 at 2.28, 1 at 2.31 and 2 at 2.32 Å) and 1 Zn at 2.36 Å"}, "shortest_distances_of_other_pairs_Å": {"Cu–Cu": 3.75}, "lowest_mixture_of_other_formulas": [{"formula": "Cu3S2", "space_group": "P-42_1m", "share_of_atoms": 0.556, "formation_energy_eV_per_atom": -0.267, "structure_is_by_analogy": true}, {"formula": "ZnS", "space_group": "F-43m", "share_of_atoms": 0.222, "formation_energy_eV_per_atom": -0.982, "structure_is_from": "the Materials Project"}, {"formula": "CuS", "space_group": "R-3m", "share_of_atoms": 0.222, "formation_energy_eV_per_atom": -0.293, "structure_is_from": "our own calculations"}], "energy_above_that_mixture_meV_per_atom": 96}, "notes_on_the_results": {"notes": ["Through its 4 S, Cu1 shares edges with 2 Zn, and corners with 12 Cu (Cu–S–Cu 108 to 111°). Through its 4 S, Cu2 shares an edge with 1 Zn, and corners with 12 Cu (Cu–S–Cu 108 to 111°) and 2 Zn. Through its 4 S, Zn shares edges with 6 Cu, and corners with 4 Cu.", "The CuS in the mixture lies 8 meV per atom below a measured form, which is in space group P6_3/mmc (COD 9009723).", "No lower state came from starting with parallel or opposed spins."]}, "run_times": {"relaxation_and_ground_state": ["The learned potential PET-MAD, first guess at the structure, which DFT may not use (9 atoms): 10 s on 4 vCPUs (AMD EPYC).", "r²SCAN single point, 11 runs: from 9 s (9 atoms, 200 k-points, spin-polarised, light settings) to 30 s (18 atoms, 100 k-points, spin-polarised, light settings) on 4 vCPUs, summing to 2.9 min.", "r²SCAN relaxation (9 atoms, 245 k-points, 4 steps): 20 s on 4 vCPUs (AMD EPYC).", "r²SCAN single point with band energies (9 atoms, 288 k-points, bands at 153 k-points): 14 s on 16 vCPUs (AMD EPYC).", "Together these used 17 vCPU-minutes."]}}